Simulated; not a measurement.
{"formula": "CsY(SeO4)2", "space_group": "P-3m1", "property": "point defect", "of": {"defect": "C on O's site", "site": ["O", "6i", 0.1773, 0.8227, 0.3408]}, "method": {"name": "r²SCAN supercell at one k-point, searched from several starting structures in PBEsol, corrected for its size, and set against HSE06's band edges", "program": "VASP 6.6.1, with our DFT code for the band edges and the permittivity, and pydefect 0.10.1 for the correction", "known_error": "Twenty-four acceptors' levels were 0.26 eV from measured ones on average, and mostly too deep; formation energies were 0.5 eV off for Schottky and Frenkel pairs, nearly all in halides, and a like calculation of neutral oxygen vacancies was 0.8 eV off."}, "notes": ["Each charge's spin was chosen at a k-point that splits degenerate levels, and in PBEsol unless another came close there, so a higher one may be the true one. Only the nearest neighbours are listed, so longer bonds may be left out.", "The remaining notes are on the crystal's structure and ground state.", "The gap in r²SCAN is typically 20 to 30% too narrow, by our tests."], "caution": "Some of these results are doubtful; see the notes after them.", "structure": {"cell": {"a": 5.701, "c": 8.629}, "sites": [["Cs", "1a", 0, 0, 0], ["Y", "1b", 0, 0, 0.5], ["Se", "2d", "1/3", "2/3", 0.2735], ["O", "2d", "1/3", "2/3", 0.0866], ["O", "6i", 0.1773, 0.8227, 0.3408]], "relaxed_in": "r²SCAN", "starting_structure": "a calculated one from the Open Quantum Materials Database"}, "values": {"stable_charges": null, "transition_levels": null, "formation_energy_with_fermi_level_at_valence_band_top_eV": null, "formation_energy_with_fermi_level_in_mid_gap_eV": null}, "ground_state": {"method": "r²SCAN", "program": "our DFT code", "energy_above_hull_meV_per_atom": 9, "magnetic_order": "none"}, "notes_on_the_results": {"notes": ["The perfect crystal gains by a distortion that a defect or a carrier set off in another calculation, so it is probably unstable at 0 K, and these numbers are for the undistorted form.", "Charges from +2 to −2 were calculated, in a supercell of 48 atoms whose images lie 10.3 Å apart. There, at one mean-value k-point, away from Γ, VASP relaxed 16 defect structures with PBEsol, and then, with r²SCAN, the best at each charge that the defect held. A relaxation stops, often at its first step in the second functional, once it is predicted to gain under 4 meV more in the first or 8 meV in the second, and that gain is counted. One that runs out of steps may have up to 50 meV left. The size correction (after Kumagai and Oba) uses a static permittivity of 5.4 to 6.9 by axis. Of two sites it is on the one that is lowest at a charge of −2, by 0.26 eV in PBEsol. Its other charges were started only there, and on another site its levels may differ.", "The band edges are HSE06's, by our DFT code, 6.2 eV apart. Aligned by the mean electrostatic potential, HSE06's valence-band top lies 0.85 eV below r²SCAN's, and its conduction-band bottom 0.44 eV above r²SCAN's, whose gap is 4.86 eV with the supercell's settings. Unless it is said below, a deep level stays put while those edges move, so its depth changes by that edge's shift.", "The defect's levels aren't settled, since at a charge of +2, +1 and 0 the whole cell rearranged. Started from the same rearrangement, the perfect supercell gains nothing that matters in PBEsol, so the rearrangement is the defect's own, and reaches too far for this cell.", "The study goes on without counting those runs of the defect, so none of the numbers below is settled. That leaves no calculated state at a charge of +2 and +1, though one there may be stable. It may lie far lower, so any formation energy below may be far too high, and any charge beyond those that were calculated is a guess. As the Fermi level rises through the gap, the defect's charge goes from 0 to −1, then −2. (0/−1) lies 4.39 eV above the valence-band top and 1.77 eV below the conduction-band bottom. (−1/−2) lies 5.37 eV above the valence-band top and 0.78 eV below the conduction-band bottom.", "At a charge of −2, it has 1 Se at 1.69 Å and 1 Y at 2.17 Å, where O had 1 Se at 1.65 Å and 1 Y at 2.23 Å, and lies 0.3 Å off the site. At a charge of −1, with one unpaired electron and 73% of the atoms' spin on one C, it has 1 Se at 1.75 Å and 1 Y at 2.30 Å, where O had 1 Se at 1.65 Å and 1 Y at 2.23 Å, and lies 0.3 Å off the site. At a charge of 0, with two unpaired electrons and 79% of the atoms' spin on one C, it has 1 Se at 1.86 Å and 1 Y at 2.46 Å, where O had 1 Se at 1.65 Å and 1 Y at 2.23 Å, and lies 0.5 Å off the site.", "Formation energy, not settled: 9.66 eV with the Fermi level in mid-gap (9.66 eV at the valence-band top and 7.11 eV at the conduction-band bottom), with chemical potentials, counted from the elements at 0 K, of −3.27 eV for C and −0.41 eV for O, in equilibrium with solid Cs₂SeO₄ from the Materials Project, solid CO₂ from the Materials Project and solid Y₂(SeO₃)₃ (structure by analogy). By these energies the crystal can't form from O₂ at 1000 K and 1 bar (−1.10 eV for O), so the growth that needs the least of that gas is taken, whether or not it is the best.", "At a charge of −1 the defect can capture a hole from the valence-band top, which frees 4.39 eV. Its luminescence isn't settled, since its levels aren't, so these numbers are only for information. The atoms then move, by 6.8 amu^½ Å in mass-weighted distance, and give 1.21 eV to phonons, so the emission peaks at 3.17 eV. Of that relaxation, 0.47 eV is the correction for the cell's size, mostly for the ions' polarisation beyond it. The motion and its forces are only those within the cell. By the forces that set off that motion, the phonons' mean energy is 59 meV, and so the Huang–Rhys factor is 21. That makes the band 0.63 eV wide at half its height in the cold, and 0.70 eV at 300 K. The two states' parabolas cross 2.1 eV up, which is the classical barrier to capture without light. Any error in HSE06's gap passes into these energies.", "At a charge of +2, +1, 0 and −2 at least one starting structure didn't settle, or rearranged the whole cell, and is left out.", "These further numbers aren't settled. States at a charge of +2, +1 and 0 aren't counted, since the whole cell rearranged. If they are counted, then by r²SCAN's own states, at +2, +1, 0, −1 and −2, (+2/0) lies 2.73 eV below the conduction-band bottom, and the uncounted state at a charge of +1 misses being stable by 0.13 eV. The formation energy in mid-gap is then 6.11 eV, under the conditions of growth that favour the defect most.", "The remaining notes are on the crystal's structure and ground state.", "The crystal lies 9 meV per atom above another structure of this formula, one from Alexandria in space group P-3."]}, "run_times": {"this_property": ["Our DFT code, r²SCAN single point (12 atoms, 48 k-points): 8 s on 4 vCPUs (Intel Xeon).", "Our DFT code, HSE06 single point with band energies (12 atoms, 36 k-points, bands at 2 k-points): 37 s on 16 vCPUs (Intel Xeon).", "Our DFT code, r²SCAN single point with band energies (12 atoms, 100 k-points, bands at 4 k-points): 11 s on 4 vCPUs (Intel Xeon).", "Our DFT code, r²SCAN DFPT Γ-point phonons, permittivity and Born charges with their ground state (12 atoms, 48 k-points, further k-points of its own for the field's response): 26 s on 16 vCPUs (Intel Xeon).", "pydefect, finite-size charge corrections, 19 runs: 2 to 3 s each on 4 vCPUs, summing to 39 s.", "Its runs, timed or not, include those on the perfect crystal, and any on an element, but not those behind its hull of competing phases."]}}